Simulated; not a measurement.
{"formula": "IrSnBi", "space_group": "F-43m", "property": "optical response and colour of a metal", "method": {"name": "r²SCAN", "program": "dft", "known_error": "In our tests on 21 metals, its reflectance near 633 nm missed the measured one by 4 percentage points in the median, but by 19 to 28 in copper, TiN and AuAl₂, and in an earlier test by 38 in VN."}, "notes": ["The spectrum is that of independent particles, without local fields or spin–orbit coupling. The free electrons' damping isn't calculated, but taken as 0.1 eV. The transitions between bands are smeared by 0.1 eV, and their lifetimes, which would smooth peaks and dips, are left out.", "A reflectance is a flat surface's at normal incidence, and the colour is that of its mirror reflection in daylight. They and ε are means over polarisations. The film is free-standing and has that mean ε, and the sunlight is AM1.5G. The sphere is far smaller than the wavelength, and a value for a range is a mean over photon energy. The dip is the lowest clear local minimum from 390 to 750 nm, and its place is only rough.", "The lowest plasmon is taken as the first energy at which ε₁ rises through zero with an ε₂ under 2, or under 5 if that zero is sharp. The strongest peak of energy loss can lie far higher. Over 8 eV ε₁ often grazes zero, so the plasmon can be many eV wide, and another zero could have counted. Its energy hasn't been tested against measurement."], "structure": {"cell": {"a": 6.539}, "sites": [["Ir", "4a", 0, 0, 0], ["Sn", "4c", 0.25, 0.25, 0.25], ["Bi", "4d", 0.75, 0.75, 0.75]], "relaxed_in": "r²SCAN", "starting_structure": "a calculated one from the Alexandria database"}, "values": {"unscreened_plasma_energy_of_free_electrons_eV": 5.32, "lowest_plasmon_eV": 15.75, "interband_onset_eV": null, "reflectance_percent": {"450 nm": 44, "550 nm": 55, "633 nm": 53, "650 nm": 54}, "permittivity_at_633_nm": {"ε1": -0.08, "ε2": 19}, "dip_in_reflectance": {"wavelength_nm": 400, "reflectance_percent": 36}, "interband_ε2": {"0.5 eV": 50, "0.75 eV": 17, "1 eV": 17, "1.25 eV": 20, "1.5 eV": 25, "2 eV": 19, "3 eV": 9.3, "5 eV": 14}, "plasmonic_quality_−ε1/ε2_at_633_nm": 0.0, "colour_CIELAB": {"L*": 78, "a*": -6, "b*": 9, "C*": 11}, "sunlight_absorbed_by_an_opaque_piece_percent": 43, "daylight_through_a_10_nm_film_percent": 24, "absorption_of_a_small_sphere_in_water_um2_per_um3": {"400 to 700 nm": 18, "700 to 1350 nm": 6.1}, "mean_interband_ε2_from_800_to_2500_nm": 22}, "ground_state": {"method": "r²SCAN", "program": "dft", "energy_above_hull_meV_per_atom": 131, "magnetic_order": "none"}, "notes_on_the_results": {"notes": ["The mean ε₁ first rises through zero at 1.24 eV, but with an ε₂ of 21 that is too damped to count as a plasmon. The lowest zero that is sharp, or has little loss, is the plasmon at 15.75 eV.", "Up to 8 eV, the mean ε₂ of the transitions between bands has local peaks of 26 at 1.6 eV, 16 at 3.5 eV and 20 at 4.4 eV. It is already over 1 at 0.3 eV, the lowest energy that is looked at, so no onset is given. A clear window, in which it stays under 1 just above the plasmon, is looked for only where the plasmon lies under 5 eV.", "Between 0.5 and 5 eV, a small sphere of it in water absorbs with its most prominent peak at 3.74 eV, where its cross-section for each volume is 31 μm² per μm³ and ε is 1.3 + 11i. By 5 eV that cross-section has risen further, to 38. The sphere's plasmon needs ε₁ near −3.5 and a small ε₂.", "The remaining notes are on the crystal's structure and ground state.", "Spin–orbit coupling takes the ground state's density of states at the Fermi level from 0.58 to 0.44 per eV per atom."]}, "run_times": {"this_property": ["r²SCAN single point with independent-particle optics (3 atoms, 1,024 k-points, 50 bands, k·p interpolation between the k-points): 30 s on 4 vCPUs (Intel Xeon)."]}}